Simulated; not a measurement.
{"formula": "Dy2O3", "space_group": "Ia-3", "property": "a dopant's or impurity's charge states, levels and formation energy", "of": {"defect": "Nb on Dy's site", "site": ["Dy", "8a", 0, 0, 0]}, "series": ["Guests on Dy's site in Dy2O3 (Ia-3)", "Nb on Dy's site in different crystals"], "results": {"r²SCAN": {"method": {"name": "r²SCAN supercell at one k-point, searched from several starting structures in PBEsol, corrected for its size, and set against HSE06's band edges, with the energies of the states that are stable or nearly so from a larger supercell of 160 atoms", "program": "VASP 6.6.1 for the supercells and the alignment of the band edges, and our DFT code for the host's permittivities, gap in HSE06 and competing phases, with our own scripts for the search, the relaxations and the size correction", "known_error": "As it's run here, against 33 measured levels of 4d and 5d metals on a site (21 in Si or Ge), this method was 0.18 eV off on average, or 14% of the gap (35% at worst), and mostly too high, where guessing mid-gap is 26% off. Any that it didn't find in the gap (5) count as at its edge. That passed our mark. The tests of the method as it's run here weren't blind: the calculation, and our rules for which values count, were refined after results on those cases had been seen, though nothing was fitted to them. Formation energies were checked only for 8 interstitial 3d metals in Si, and were 0.43 eV (16%) from measured ones on average, and mostly too low.", "formation_energies": "They are VASP's, all lowered by 0.22 eV, which is our DFT code's difference from it on single points at a charge of +2, each with its own elements. That is because VASP's PAW files here are lighter. For these runs in our DFT code, VASP's structures were stretched evenly by 0.67% in length, to its own lattice for this crystal."}, "values": {"host_band_gap_in_HSE06_eV": 5.45, "stable_charges": [2, 1, 0, -1], "transition_levels": [{"charges": "+2/+1", "above_valence_band_eV": 3.65, "below_conduction_band_eV": 1.8}, {"charges": "+1/0", "above_valence_band_eV": 4.52, "below_conduction_band_eV": 0.94}, {"charges": "0/-1", "above_valence_band_eV": 4.99, "below_conduction_band_eV": 0.46}], "formation_energy_with_fermi_level_at_valence_band_top_eV": {"+2": -6.67, "+1": -3.02, "0": 1.5, "-1": 6.49, "-2": 12.14}, "formation_energy_with_fermi_level_in_mid_gap_eV": -1.22, "growth_for_these_energies": {"favours_the_defect": "most", "chemical_potentials_from_elements_at_0_K_eV": {"Nb": 0.0, "Dy": -2.79}, "in_equilibrium_with": ["elemental Nb", "solid Dy₁₁Nb₃O₂₄ (structure by analogy)"]}, "unpaired_electrons_outside_4f_shells": {"+2": 0, "+1": 1, "0": 2, "-1": 3}, "capture_of_a_carrier": {"charge_before": 1, "captures": "hole", "zero_phonon_line_eV": 3.65, "relaxation_energy_eV": 1.04, "mean_phonon_energy_meV": 66, "huang_rhys_factor": 15.8, "classical_barrier_to_nonradiative_capture_eV": 1.64, "emission_peak_if_radiative_eV": 2.61, "emission_width_at_300_K_eV": 0.67}}, "bader_charges": {"method": "Bader's partition of r²SCAN's density in our DFT code, on VASP's structures and spins, in units of e. They are usually much smaller than formal charges. For these runs in our DFT code, VASP's structures were stretched evenly by 0.67% in length, to its own lattice for this crystal.", "by_the_cell's_charge": {"+2": {"guest": 2.87, "atom_that_it_replaces": 2.17, "nearest_neighbours": [{"element": "O", "count": 6, "mean_charge": -1.36, "in_the_perfect_crystal": -1.44}]}, "+1": {"guest": 2.48, "atom_that_it_replaces": 2.17, "nearest_neighbours": [{"element": "O", "count": 6, "mean_charge": -1.39, "in_the_perfect_crystal": -1.44}]}, "0": {"guest": 2.03, "atom_that_it_replaces": 2.17, "nearest_neighbours": [{"element": "O", "count": 6, "mean_charge": -1.42, "in_the_perfect_crystal": -1.44}]}, "−1": {"guest": 1.54, "atom_that_it_replaces": 2.17, "nearest_neighbours": [{"element": "O", "count": 6, "mean_charge": -1.43, "in_the_perfect_crystal": -1.44}]}}}, "second_code": {"method": "Our DFT code repeated the stable states in r²SCAN as single points on VASP's structures and spins, with its own PAW files and its own energies of the elements. It then searched each for a lower electronic state, with the spin free and the atoms held. The structures, the band edges, any change in a larger supercell and any hydrogen-like estimate are taken from the first calculation, so those aren't checked. For these runs in our DFT code, VASP's structures were stretched evenly by 0.67% in length, to its own lattice for this crystal.", "levels_above_valence_band": {"(+2/+1)": {"VASP_eV": 3.65, "dft_eV": 3.66, "difference_as_percent_of_the_gap": 0.1}, "(+1/0)": {"VASP_eV": 4.52, "dft_eV": 4.52, "difference_as_percent_of_the_gap": 0.0}, "(0/−1)": {"VASP_eV": 4.99, "dft_eV": 4.98, "difference_as_percent_of_the_gap": -0.2}}, "formation_energy_from_the_elements_in_mid_gap": {"dft_eV": 1.58, "difference_as_percent": -12.1}, "search_by_charge": {"+2": "It found no state more than 0.05 eV lower.", "+1": "It found no state more than 0.05 eV lower.", "0": "It found no state more than 0.05 eV lower.", "−1": "It found no state more than 0.05 eV lower."}}, "g0w0": {"method": "Our DFT code ran G₀W₀ from r²SCAN, without spin–orbit coupling, on the host's own cell, with a k-mesh of 2×2×2, and on the defect's closed shells, with the supercell's 80 sites and one k-point. A closed shell's quasiparticle gives the level with the atoms held, and our own code corrects that for the cell's size, taking its charge as a point. VASP's energy of the relaxation that follows is added where an electron leaves, and subtracted where one arrives. A level that takes several electrons at once is the mean of its steps. These levels weren't converged in the cell's size or checked against measurements, and a d or f level can depend strongly on the functional from which G₀W₀ starts.", "host's_gap_eV": 5.9, "levels": {"(+2/+1)": {"r²SCAN's_level_as_percent_of_HSE06's_gap": 67, "G₀W₀'s_level_above_its_valence_band_eV": 3.7, "as_percent_of_its_gap": 63, "steps": [{"from_charge": 2, "to_charge": 1, "G₀W₀'s_level_with_the_atoms_held_eV": 4.67, "r²SCAN's_relaxation_energy_eV": 0.97}]}}}}, "HSE06": {"method": {"name": "HSE06 supercell at one k-point, with the atoms relaxed from where r²SCAN left them after a search in PBEsol, and corrected for its size, with r²SCAN's changes of energy in a larger supercell of 160 atoms", "program": "Our DFT code, after the semilocal runs in VASP 6.6.1, with our own scripts for the search, the relaxations and the size correction", "known_error": "As it's run here, against 33 measured levels of 4d and 5d metals on a site (21 in Si or Ge), this method was 0.12 eV off on average, or 10% of the gap (32% at worst), and mostly too high, where guessing mid-gap is 26% off. Any that it didn't find in the gap (6) count as at its edge. That passed our mark. The tests of the method as it's run here weren't blind: the calculation, and our rules for which values count, were refined after results on those cases had been seen, though nothing was fitted to them."}, "values": {"host_band_gap_eV": 5.46, "stable_charges": [2, 1, 0, -1], "transition_levels": [{"charges": "+2/+1", "above_valence_band_eV": 3.6, "below_conduction_band_eV": 1.86}, {"charges": "+1/0", "above_valence_band_eV": 4.53, "below_conduction_band_eV": 0.93}, {"charges": "0/-1", "above_valence_band_eV": 5.15, "below_conduction_band_eV": 0.32}], "capture_of_a_carrier": {"charge_before": 1, "captures": "hole", "zero_phonon_line_eV": 3.6, "relaxation_energy_eV": 1.08, "mean_phonon_energy_meV": 70, "huang_rhys_factor": 15.3, "classical_barrier_to_nonradiative_capture_eV": 1.48, "emission_peak_if_radiative_eV": 2.53, "emission_width_at_300_K_eV": 0.69}}}, "DD-RSH-CAM": {"method": {"name": "DD-RSH-CAM supercell at one k-point, with the atoms relaxed from where r²SCAN left them after a search in PBEsol, and corrected for its size, with r²SCAN's changes of energy in a larger supercell of 160 atoms", "program": "Our DFT code, after the semilocal runs in VASP 6.6.1, with our own scripts for the search, the relaxations and the size correction", "known_error": "As it's run here, against 31 measured levels of 4d and 5d metals on a site (21 in Si or Ge), this method was 0.17 eV off on average, or 13% of the gap (32% at worst), and mostly too high, where guessing mid-gap is 25% off. Any that it didn't find in the gap (6) count as at its edge. That passed our mark. It gave no value for 2 more. The tests of the method as it's run here weren't blind: the calculation, and our rules for which values count, were refined after results on those cases had been seen, though nothing was fitted to them."}, "values": {"host_band_gap_eV": 6.73, "stable_charges": [2, 1, 0, -1, -2], "transition_levels": [{"charges": "+2/+1", "above_valence_band_eV": 4.42, "below_conduction_band_eV": 2.3}, {"charges": "+1/0", "above_valence_band_eV": 5.45, "below_conduction_band_eV": 1.28}, {"charges": "0/-1", "above_valence_band_eV": 6.11, "below_conduction_band_eV": 0.62}, {"charges": "-1/-2", "above_valence_band_eV": 6.59, "below_conduction_band_eV": 0.13}], "capture_of_a_carrier": {"charge_before": 1, "captures": "hole", "zero_phonon_line_eV": 4.42, "relaxation_energy_eV": 1.18, "mean_phonon_energy_meV": 73, "huang_rhys_factor": 16.1, "classical_barrier_to_nonradiative_capture_eV": 2.23, "emission_peak_if_radiative_eV": 3.24, "emission_width_at_300_K_eV": 0.73}}}}, "formation_energy_from_the_elements_in_mid_gap": {"about": "The guest comes from its element at 0 K, and any atom that it replaces returns to its own, so no compound limits their chemical potentials. The Fermi level is in the middle of HSE06's gap, and each method has its own lowest charge there. The elements have r²SCAN's structures and magnetic orders in each method, but for weak moments and moves worth under 0.05 eV, and any change that r²SCAN found in a larger supercell is added in each. Unless it's noted otherwise, the r²SCAN and rev-vdW-DF2 values are VASP's, shifted by our DFT code's difference from it on single points in r²SCAN. The HSE06 value comes from the same code and supercells as its levels, with no dispersion forces. The rev-vdW-DF2 value comes from single points in VASP on r²SCAN's structures and spins, at each charge within 0.5 eV of the lowest in r²SCAN. HSE06's and rev-vdW-DF2's formation energies haven't been checked against measurements. The shift of VASP's values is 0.22 eV downwards. The 4f electrons of Dy are held in the core, in the metal too, which may move all these values alike by some tenths of an eV.", "r²SCAN": {"program": "VASP, shifted towards our DFT code", "charge": 2, "energy_eV": 1.57}, "HSE06": {"no_value": "It isn't settled in this method."}, "rev-vdW-DF2": {"program": "VASP, shifted towards our DFT code", "charge": 2, "energy_eV": 1.59}, "agreement": {"on_the_sign": "they agree", "spread_eV": 0.02, "spread_as_percent_of_the_mean_size": 1}}, "explaining_quantities": {"about": "These are for the first supercell, and the charges that came out stable, except those whose energy is only an estimate. Each functional relaxes from the last one's structure, and stops once it's predicted to gain under 8 meV more (16 in r²SCAN, after its first step), so distances may be a few hundredths of an Å off its own minimum, or still the last one's. One k-point can split bonds that should be equal, by as much as 6% for a soft centre in a narrow gap, and so a splitting of that size doesn't show a real distortion. A guest's move off its site may be false too. Orbitals are Kohn–Sham ones at the supercell's one k-point, which misses the band edges, and count from that functional's own valence-band top with no correction for the cell's charge, so they aren't transition levels. The nearest atoms needn't all be bonded.", "host_band_edges_on_r²SCAN's_structure_with_the_mean_potentials_aligned": {"r²SCAN": {"valence_band_top_eV": 0.0, "conduction_band_bottom_eV": 4.52}, "HSE06": {"valence_band_top_eV": -0.75, "conduction_band_bottom_eV": 4.7}}, "host_static_permittivity_in_r²SCAN_principal_values": [12.7, 12.7, 12.7], "r²SCAN": {"moments_and_shares": "within VASP's atomic spheres", "nearest_atoms_of_the_replaced_atom_Å": {"O": [2.28, 2.28, 2.28, 2.28, 2.28, 2.28]}, "by_charge": {"+2": {"no_atom_moved_in_this_functional": true, "nearest_atoms_Å": {"O": [2.03, 2.03, 2.03, 2.03, 2.04, 2.04]}, "guest_off_its_site_Å": 0.0, "largest_move_of_a_host_atom_Å": 0.28, "the_cell's_moment_μB": 0, "highest_filled_orbital": {"eV": -0.12, "percent_on_the_guest": 0}, "lowest_empty_orbital": {"eV": 3.55, "percent_on_the_guest": 74}}, "+1": {"no_atom_moved_in_this_functional": true, "nearest_atoms_Å": {"O": [2.1, 2.11, 2.11, 2.11, 2.11, 2.11]}, "guest_off_its_site_Å": 0.0, "largest_move_of_a_host_atom_Å": 0.18, "the_cell's_moment_μB": 1, "moment_on_the_guest_μB": 0.72, "highest_filled_orbital": {"eV": 3.02, "percent_on_the_guest": 73}, "lowest_empty_orbital": {"eV": 4.16, "percent_on_the_guest": 77}}, "0": {"nearest_atoms_Å": {"O": [2.19, 2.2, 2.2, 2.2, 2.23, 2.23]}, "guest_off_its_site_Å": 0.0, "largest_move_of_a_host_atom_Å": 0.1, "the_cell's_moment_μB": 2, "moment_on_the_guest_μB": 1.42, "highest_filled_orbital": {"eV": 3.7, "percent_on_the_guest": 79}, "lowest_empty_orbital": {"eV": 4.34, "percent_on_the_guest": 79}}, "-1": {"nearest_atoms_Å": {"O": [2.31, 2.31, 2.31, 2.32, 2.32, 2.32]}, "guest_off_its_site_Å": 0.01, "largest_move_of_a_host_atom_Å": 0.04, "the_cell's_moment_μB": 3, "moment_on_the_guest_μB": 2.0, "highest_filled_orbital": {"eV": 3.93, "percent_on_the_guest": 80}, "lowest_empty_orbital": {"eV": 4.94, "percent_on_the_guest": 2}}}}, "HSE06": {"moments_and_shares": "Hirshfeld's and Voronoi's, in our DFT code", "nearest_atoms_of_the_replaced_atom_Å": {"O": [2.28, 2.28, 2.28, 2.28, 2.28, 2.28]}, "by_charge": {"+2": {"nearest_atoms_Å": {"O": [2.01, 2.01, 2.01, 2.01, 2.01, 2.01]}, "guest_off_its_site_Å": 0.0, "largest_move_of_a_host_atom_Å": 0.3, "the_cell's_moment_μB": 0, "highest_filled_orbital": {"eV": -0.12, "percent_on_the_guest": 0}, "lowest_empty_orbital": {"eV": 4.87, "percent_on_the_guest": 61}}, "+1": {"nearest_atoms_Å": {"O": [2.08, 2.09, 2.09, 2.09, 2.09, 2.09]}, "guest_off_its_site_Å": 0.0, "largest_move_of_a_host_atom_Å": 0.21, "the_cell's_moment_μB": 1, "moment_on_the_guest_μB": 0.77, "highest_filled_orbital": {"eV": 3.16, "percent_on_the_guest": 64}, "lowest_empty_orbital": {"eV": 5.49, "percent_on_the_guest": 60}}, "0": {"nearest_atoms_Å": {"O": [2.16, 2.17, 2.17, 2.17, 2.23, 2.23]}, "guest_off_its_site_Å": 0.0, "largest_move_of_a_host_atom_Å": 0.13, "the_cell's_moment_μB": 2, "moment_on_the_guest_μB": 1.54, "highest_filled_orbital": {"eV": 3.91, "percent_on_the_guest": 68}, "lowest_empty_orbital": {"eV": 5.82, "percent_on_the_guest": 25}}, "-1": {"nearest_atoms_Å": {"O": [2.3, 2.3, 2.3, 2.3, 2.3, 2.3]}, "guest_off_its_site_Å": 0.01, "largest_move_of_a_host_atom_Å": 0.04, "the_cell's_moment_μB": 3, "moment_on_the_guest_μB": 2.24, "highest_filled_orbital": {"eV": 4.23, "percent_on_the_guest": 69}, "lowest_empty_orbital": {"eV": 5.89, "percent_on_the_guest": 1}}}}, "DD-RSH-CAM": {"moments_and_shares": "Hirshfeld's and Voronoi's, in our DFT code", "nearest_atoms_of_the_replaced_atom_Å": {"O": [2.28, 2.28, 2.28, 2.28, 2.28, 2.28]}, "by_charge": {"+2": {"nearest_atoms_Å": {"O": [1.99, 1.99, 2.0, 2.0, 2.0, 2.0]}, "guest_off_its_site_Å": 0.0, "largest_move_of_a_host_atom_Å": 0.32, "the_cell's_moment_μB": 0, "highest_filled_orbital": {"eV": -0.12, "percent_on_the_guest": 0}, "lowest_empty_orbital": {"eV": 6.42, "percent_on_the_guest": 58}}, "+1": {"nearest_atoms_Å": {"O": [2.08, 2.08, 2.08, 2.08, 2.08, 2.08]}, "guest_off_its_site_Å": 0.0, "largest_move_of_a_host_atom_Å": 0.21, "the_cell's_moment_μB": 1, "moment_on_the_guest_μB": 0.79, "highest_filled_orbital": {"eV": 3.21, "percent_on_the_guest": 65}, "lowest_empty_orbital": {"eV": 7.06, "percent_on_the_guest": 1}}, "0": {"nearest_atoms_Å": {"O": [2.16, 2.16, 2.16, 2.16, 2.22, 2.22]}, "guest_off_its_site_Å": 0.0, "largest_move_of_a_host_atom_Å": 0.13, "the_cell's_moment_μB": 2, "moment_on_the_guest_μB": 1.57, "highest_filled_orbital": {"eV": 4.05, "percent_on_the_guest": 69}, "lowest_empty_orbital": {"eV": 7.13, "percent_on_the_guest": 1}}, "-1": {"nearest_atoms_Å": {"O": [2.3, 2.3, 2.3, 2.3, 2.3, 2.3]}, "guest_off_its_site_Å": 0.01, "largest_move_of_a_host_atom_Å": 0.04, "the_cell's_moment_μB": 3, "moment_on_the_guest_μB": 2.29, "highest_filled_orbital": {"eV": 4.43, "percent_on_the_guest": 71}, "lowest_empty_orbital": {"eV": 7.19, "percent_on_the_guest": 1}}, "-2": {"nearest_atoms_Å": {"O": [2.21, 2.27, 2.27, 2.28, 2.3, 2.31]}, "guest_off_its_site_Å": 0.14, "largest_move_of_a_host_atom_Å": 0.18, "the_cell's_moment_μB": 4, "moment_on_the_guest_μB": 2.22, "highest_filled_orbital": {"eV": 4.97, "percent_on_the_guest": 6}, "lowest_empty_orbital": {"eV": 7.16, "percent_on_the_guest": 1}}}}}, "structure": {"host": {"relaxed_in": "r²SCAN", "relaxed_by": "VASP 6.6.1", "cell": {"a": 10.599}, "sites": [["Dy", "8a", 0, 0, 0], ["Dy", "24d", 0.2823, 0, 0.25], ["O", "48e", 0.0986, 0.1412, 0.6295]], "starting_structure": "a calculated one from the Materials Project"}, "defect_in_r²SCAN": {"supercell_vectors_Å": [[0.0, 0.0, -10.599], [0.0, 10.599, 0.0], [10.599, 0.0, 0.0]], "the_16_nearest_atoms_from_the_guest_by_charge_Å": {"+2": [["O", 1.35, 1.27, -0.83], ["O", -0.83, 1.35, 1.27], ["O", -1.27, 0.83, -1.35], ["O", 1.27, -0.83, 1.36], ["O", -1.35, -1.27, 0.84], ["O", 0.84, -1.35, -1.27], ["Dy", 2.28, 0.01, -2.65], ["Dy", 2.65, -2.28, -0.02], ["Dy", 0.01, -2.65, 2.28], ["Dy", -0.02, 2.65, -2.28], ["Dy", -2.29, -0.02, 2.65], ["Dy", -2.65, 2.28, 0.02], ["Dy", -0.05, -2.66, -3.0], ["Dy", -2.66, -3.0, -0.05], ["Dy", 3.0, 0.05, 2.66], ["Dy", -3.0, -0.05, -2.66]], "+1": [["O", 1.29, -0.93, 1.38], ["O", -1.29, 0.93, -1.38], ["O", 1.38, 1.29, -0.94], ["O", -0.94, 1.38, 1.29], ["O", 0.93, -1.38, -1.29], ["O", -1.39, -1.29, 0.94], ["Dy", 2.64, -2.29, -0.02], ["Dy", 0.01, -2.64, 2.29], ["Dy", -0.02, 2.64, -2.29], ["Dy", 2.29, 0.01, -2.64], ["Dy", -2.64, 2.29, 0.01], ["Dy", -2.29, -0.02, 2.64], ["Dy", 2.98, 0.03, 2.64], ["Dy", 2.64, 2.98, 0.03], ["Dy", 0.03, 2.64, 2.98], ["Dy", -0.03, -2.64, -2.98]], "0": [["O", 1.34, -0.99, 1.42], ["O", -1.35, 1.0, -1.42], ["O", 1.45, 1.32, -0.99], ["O", -1.45, -1.32, 0.99], ["O", -1.03, 1.45, 1.34], ["O", 1.03, -1.46, -1.34], ["Dy", 0.01, -2.63, 2.27], ["Dy", -0.02, 2.62, -2.28], ["Dy", 2.28, 0.0, -2.64], ["Dy", -2.29, 0.0, 2.64], ["Dy", 2.64, -2.3, -0.01], ["Dy", -2.65, 2.3, 0.01], ["Dy", 0.0, 2.63, 2.97], ["Dy", -0.01, -2.63, -2.97], ["Dy", 2.63, 2.98, 0.02], ["Dy", -2.63, -2.97, -0.01]], "-1": [["O", 1.08, -1.51, -1.38], ["O", -1.38, 1.09, -1.51], ["O", -1.51, -1.38, 1.09], ["O", -1.07, 1.51, 1.39], ["O", 1.39, -1.07, 1.51], ["O", 1.51, 1.39, -1.07], ["Dy", -2.62, 2.29, 0.0], ["Dy", 2.29, 0.0, -2.62], ["Dy", 0.0, -2.62, 2.29], ["Dy", 2.63, -2.28, 0.01], ["Dy", -2.28, 0.01, 2.63], ["Dy", 0.01, 2.63, -2.28], ["Dy", -2.62, -2.96, 0.0], ["Dy", 0.0, -2.62, -2.96], ["Dy", -2.96, 0.0, -2.62], ["Dy", 2.63, 2.97, 0.01]]}}}, "notes": {"on all the methods": ["Charges from +2 to −2 were calculated, in a supercell of 80 atoms whose images lie 10.6 Å apart. There, at one mean-value k-point, away from Γ, VASP relaxed 95 defect structures with PBEsol, and then, with r²SCAN, the best at each charge that the defect held. A relaxation stops, often at its first step in the second functional, once it is predicted to gain under 4 meV more in the first or 8 meV in the second (16 after its first step), and that gain is counted. One that runs out of steps may have up to 50 meV left. The size correction (after Kumagai and Oba) uses a static permittivity of 12.7. Of the structures in PBEsol, 28 began from random distortions on the reported site, at charges of +2, +1, 0, −1 and −2, and three of these came to no usable end. Where PBEsol left other forms near the best there, the lowest few were relaxed in r²SCAN too. That stage found no clearly lower state that is counted. Each of two sites of Dy had its own search through the charges. The numbers here are for the site Dy1, on which the defect costs least in r²SCAN, to within 0.05 eV, at a charge of 0.", "The levels on the other site are only for information, and are from r²SCAN's energies in the first supercell, counted from HSE06's valence-band top. On Dy2 it costs 0.15 eV less in mid-gap, and has (+2/+1) at 3.96 eV; (+1/0) at 4.54 eV; (0/−1) at 5.00 eV; (−1/−2) at 5.32 eV.", "Only the nearest neighbours are listed, so longer bonds may be left out.", "An element's sites are numbered in the order in which the structure lists them.", "Every value leaves out spin–orbit coupling, which in r²SCAN narrows the host's gap by 0.02 eV (0%).", "The host was relaxed with its symmetry kept. On a coarser k-mesh that both codes took, VASP's gap with the supercell's PAW files differs from our DFT code's in HSE06 by +0.041 eV (+0.7%), and in DD-RSH-CAM by +0.044 eV (+0.7%). The conduction-band bottom is set by our DFT code's gap, so depths below it from VASP's cells would change by as much against VASP's own.", "DD-RSH-CAM's share of exact exchange comes from the electronic permittivity in r²SCAN, and wasn't made self-consistent. Fitted to the screening in the random-phase approximation on r²SCAN's bands, its inverse range is 1.41 Å⁻¹.", "The search can still miss a lower structure. In 91 settled defects of a random sample, twelve further random starting structures at each charge that they held lowered the least energy at some Fermi level by over 0.1 eV in 11, in r²SCAN's first supercell. The median of those falls was 0.4 eV (17% of the gap), and the largest 1.9 eV. Counting unstable charges too, 27 of 424 states fell by over 0.1 eV. This record's values include no such further random structures.", "Our DFT code ran the hybrids, and any G₀W₀, on VASP's lattice, where its own r²SCAN has this crystal under a pressure of 3.3 GPa. ", "To scale any error here, 0.1 eV is 1.8% of this crystal's gap in HSE06. The tests and other runs of ours that the methods' notes cite mostly used earlier builds of the programs."], "on r²SCAN": ["Aligned by the mean electrostatic potential, HSE06's valence-band top lies 0.75 eV below r²SCAN's, and its conduction-band bottom 0.18 eV above r²SCAN's, whose gap is 4.52 eV with the supercell's settings. The 4f electrons of Dy are held in the core, so any band edge, level or trapping that they would bring is left out. Unless it is said below, a deep level stays put while those edges move, so its depth changes by that edge's shift.", "With r²SCAN, VASP also relaxed the states that are stable or nearly so in a larger supercell, of 160 atoms whose images lie 15.0 Å apart, and corrected them likewise. That changed their energies by −0.01 eV at +2, 0.00 eV at +1, 0.00 eV at 0, +0.02 eV at −1 and +0.02 eV at −2. The results include those changes, while the structures and the relaxation that follows a capture are the first cell's. Any other charge takes the change of the nearest one that was repeated. Counting from the valence-band top, the first cell alone gave (+2/+1) at 3.65 eV; (+1/0) at 4.51 eV; (0/−1) at 4.98 eV.", "At a charge of +2, it has 6 O at 2.03 Å, where Dy had 6 O at 2.28 Å. At a charge of +1, with one unpaired electron and 86% of the atoms' spin on one Nb, it has 6 O at 2.11 Å, where Dy had 6 O at 2.28 Å. At a charge of 0, with two unpaired electrons and 88% of the atoms' spin on one Nb, it has 6 O at 2.19 to 2.23 Å, where Dy had 6 O at 2.28 Å. At a charge of −1, with three unpaired electrons and 87% of the atoms' spin on one Nb, it has 6 O at 2.32 Å, where Dy had 6 O at 2.28 Å.", "At a charge of +1 the defect can capture a hole from the valence-band top, which frees 3.65 eV. The atoms then move, by 1.7 amu^½ Å in mass-weighted distance, and give 1.04 eV to phonons, so the emission peaks at 2.61 eV. Of that relaxation, 0.33 eV is the correction for the cell's size, mostly for the ions' polarisation beyond it. The motion and its forces are only those within the cell. By the forces that set off that motion, the phonons' mean energy is 66 meV, and so the Huang–Rhys factor is 16. That makes the band 0.62 eV wide at half its height in the cold, and 0.67 eV at 300 K. The two states' parabolas cross 1.6 eV up, which is the classical barrier to capture without light. Any error in HSE06's gap passes into these energies. Stiff modes rule the phonons' mean energy, so the Huang–Rhys factor is a lower bound. This isn't the light of a transition within Nb's own d or f shells, which wasn't calculated. The hole is taken from its band's edge, though by this method it first traps itself in this crystal, by 0.48 eV, which would lower the zero-phonon line by as much. In our tests of an earlier version of this method in GaN, emission peaks were 0.15 to 0.9 eV too low, or 4 to 26% of its gap.", "Where Nb has a partly filled d or f shell, its levels are less sure, since r²SCAN misplaces such a shell.", "O₂ is taken as no richer than at 1000 K and 1 bar, and all else is at 0 K. With the Fermi level less than 3.34 eV above the valence-band top its energy is below zero, so it would form until it had pushed the Fermi level back.", "HSE06 often makes so wide a gap too narrow, by a few tenths of an eV or, in the widest, by over 2 eV, so levels may lie further from one edge or both than is given, and one just inside the true gap may be missed. The edges' error also passes into the formation energies of charged states, and of those with a shallow or localised carrier.", "The chemical potentials rest on energies at 0 K in r²SCAN, by our DFT code, of the elements, the host and any competing phases, each relaxed within its symmetry and searched for lower magnetic states in small cells. Those phases were picked from lists of known and predicted crystals by earlier calculations and learned potentials' estimates, so one may have been missed. Unmeasured cells that seem to be only the host with a little of the guest weren't counted.", "The potentials depend on a compound of which our lists have no measured structure. If it isn't really so stable, the defect would usually cost less.", "In our DFT code's runs too the 4f electrons of Dy were held in the core, which can put a potential that is counted from the metal some tenths of an eV off."], "on HSE06": ["Our DFT code then relaxed the perfect cell and five of the defect's structures in HSE06, on the same lattice. The perfect cell's atoms hardly moved. The valence-band top and the gap of 5.46 eV are HSE06's by our DFT code for the crystal's own cell, whose atoms were relaxed likewise, but on a k-mesh and with its symmetry kept. That widened the gap by 0.01 eV. The 4f electrons of Dy are held in the core, so any band edge, level or trapping that they would bring is left out.", "At each structure's end our DFT code searched for a lower electronic state, with the net spin free. The atoms were held in that search, so it can miss a state that is lower only once they have moved. For the states that count it found none more than 0.03 eV lower.", "With r²SCAN, VASP also relaxed the states that are stable or nearly so in a larger supercell, of 160 atoms whose images lie 15.0 Å apart, and corrected them likewise. That changed their energies by −0.01 eV at +2, 0.00 eV at +1, 0.00 eV at 0, +0.02 eV at −1 and +0.02 eV at −2. HSE06 wasn't run in that cell, and its energies at those charges are given the same changes. Any other charge takes the change of the nearest one that was repeated.", "As the Fermi level rises through the gap, the defect's charge goes from +2 to +1, then 0, then −1. (+2/+1) lies 3.60 eV above the valence-band top and 1.86 eV below the conduction-band bottom. (+1/0) lies 4.53 eV above the valence-band top and 0.93 eV below the conduction-band bottom. (0/−1) lies 5.15 eV above the valence-band top and 0.32 eV below the conduction-band bottom.", "Counting from the valence-band top, the study from r²SCAN's energies, in HSE06's gap of 5.45 eV on r²SCAN's structure, has (+2/+1) at 3.65 eV; (+1/0) at 4.52 eV; (0/−1) at 4.99 eV.", "At a charge of +2, it has 6 O at 2.01 Å, where Dy had 6 O at 2.28 Å. At a charge of +1, with one unpaired electron and 77% of the atoms' spin on one Nb, it has 6 O at 2.09 Å, where Dy had 6 O at 2.28 Å. At a charge of 0, with two unpaired electrons and 77% of the atoms' spin on one Nb, it has 6 O at 2.16 to 2.23 Å, where Dy had 6 O at 2.28 Å. At a charge of −1, with three unpaired electrons and 75% of the atoms' spin on one Nb, it has 6 O at 2.30 Å, where Dy had 6 O at 2.28 Å.", "The defect's own relaxation in HSE06 gained 0.05 eV at +2, 0.02 eV at +1, 0.03 eV at 0, 0.01 eV at −1 and 0.02 eV at −2.", "At a charge of +1 the defect can capture a hole from the valence-band top, which frees 3.60 eV. The atoms then move, by 1.7 amu^½ Å in mass-weighted distance, and give 1.08 eV to phonons, so the emission peaks at 2.53 eV. Of that relaxation, 0.34 eV is the correction for the cell's size, mostly for the ions' polarisation beyond it. The motion and its forces are only those within the cell. By the forces that set off that motion, the phonons' mean energy is 70 meV, and so the Huang–Rhys factor is 15. That makes the band 0.65 eV wide at half its height in the cold, and 0.69 eV at 300 K. The two states' parabolas cross 1.5 eV up, which is the classical barrier to capture without light. Any error in HSE06's gap passes into these energies. Stiff modes rule the phonons' mean energy, so the Huang–Rhys factor is a lower bound. This isn't the light of a transition within Nb's own d or f shells, which wasn't calculated. This hybrid's light, as it's calculated here, wasn't checked against measurement.", "Where Nb has a partly filled d or f shell, its levels are less sure, since its starting structures and spins come from semilocal functionals, and a hybrid too can misplace such a shell.", "HSE06 often makes so wide a gap too narrow, by a few tenths of an eV or, in the widest, by over 2 eV, so levels may lie further from one edge or both than is given, and one just inside the true gap may be missed."], "on DD-RSH-CAM": ["Our DFT code then relaxed the perfect cell and five of the defect's structures in DD-RSH-CAM, on the same lattice. The perfect cell's atoms hardly moved. The valence-band top and the gap of 6.73 eV are DD-RSH-CAM's by our DFT code for the crystal's own cell, whose atoms were relaxed likewise, but on a k-mesh and with its symmetry kept. That narrowed the gap by 0.01 eV. The 4f electrons of Dy are held in the core, so any band edge, level or trapping that they would bring is left out. DD-RSH-CAM's share of exact exchange falls from 100% at short range to 25% at long range, which is the inverse of the crystal's electronic permittivity, and is half way between at 0.3 Å.", "At each structure's end our DFT code searched for a lower electronic state, with the net spin free. The atoms were held in that search, so it can miss a state that is lower only once they have moved. For the states that count it found none more than 0.03 eV lower.", "With r²SCAN, VASP also relaxed the states that are stable or nearly so in a larger supercell, of 160 atoms whose images lie 15.0 Å apart, and corrected them likewise. That changed their energies by −0.01 eV at +2, 0.00 eV at +1, 0.00 eV at 0, +0.02 eV at −1 and +0.02 eV at −2. DD-RSH-CAM wasn't run in that cell, and its energies at those charges are given the same changes. Any other charge takes the change of the nearest one that was repeated.", "As the Fermi level rises through the gap, the defect's charge goes from +2 to +1, then 0, then −1, then −2. (+2/+1) lies 4.42 eV above the valence-band top and 2.30 eV below the conduction-band bottom. (+1/0) lies 5.45 eV above the valence-band top and 1.28 eV below the conduction-band bottom. (0/−1) lies 6.11 eV above the valence-band top and 0.62 eV below the conduction-band bottom. (−1/−2) lies 6.59 eV above the valence-band top and 0.13 eV below the conduction-band bottom.", "Counting from the valence-band top, the study from r²SCAN's energies, in HSE06's gap of 5.5 eV, has (+2/+1) at 3.65 eV; (+1/0) at 4.52 eV; (0/−1) at 4.99 eV. That puts (+2/+1) 1.80 eV, (+1/0) 0.94 eV and (0/−1) 0.46 eV below HSE06's conduction-band bottom.", "At a charge of +2, it has 6 O at 2.00 Å, where Dy had 6 O at 2.28 Å. At a charge of +1, with one unpaired electron and 79% of the atoms' spin on one Nb, it has 6 O at 2.08 Å, where Dy had 6 O at 2.28 Å. At a charge of 0, with two unpaired electrons and 78% of the atoms' spin on one Nb, it has 6 O at 2.16 to 2.22 Å, where Dy had 6 O at 2.28 Å. At a charge of −1, with three unpaired electrons and 76% of the atoms' spin on one Nb, it has 6 O at 2.30 Å, where Dy had 6 O at 2.28 Å. At a charge of −2, with four unpaired electrons and 55% of the atoms' spin on one Nb, it has 6 O at 2.21 to 2.31 Å, where Dy had 6 O at 2.28 Å.", "The defect's own relaxation in DD-RSH-CAM gained 0.12 eV at +2, 0.04 eV at +1, 0.04 eV at 0, 0.01 eV at −1 and 0.02 eV at −2.", "At a charge of +1 the defect can capture a hole from the valence-band top, which frees 4.42 eV. The atoms then move, by 1.7 amu^½ Å in mass-weighted distance, and give 1.18 eV to phonons, so the emission peaks at 3.24 eV. Of that relaxation, 0.34 eV is the correction for the cell's size, mostly for the ions' polarisation beyond it. The motion and its forces are only those within the cell. By the forces that set off that motion, the phonons' mean energy is 73 meV, and so the Huang–Rhys factor is 16. That makes the band 0.69 eV wide at half its height in the cold, and 0.73 eV at 300 K. The two states' parabolas cross 2.2 eV up, which is the classical barrier to capture without light. Any error in DD-RSH-CAM's gap passes into these energies. Stiff modes rule the phonons' mean energy, so the Huang–Rhys factor is a lower bound. This isn't the light of a transition within Nb's own d or f shells, which wasn't calculated. This hybrid's light, as it's calculated here, wasn't checked against measurement.", "Where Nb has a partly filled d or f shell, its levels are less sure, since its starting structures and spins come from semilocal functionals, and a hybrid too can misplace such a shell. That near the conduction-band bottom, and at so high a charge, (−1/−2) may not lie in the gap at all, given the error of the correction for the cell's size.", "In our tests on oxides of Zn, Cd or main-group metals, DD-RSH-CAM's gap was usually wider than the measured one, in nine of them by 0.7 eV on average. So this gap may be too wide, and levels may lie nearer one edge or both than is given."]}, "run_times": ["HSE06 single point, with a search for lower states, in our DFT code, 2 runs (80 atoms): 146 to 390 s each on 8 vCPUs (AMD EPYC).", "HSE06 relaxation, with a search for lower states, in our DFT code, 6 runs (80 atoms): 262 to 2,786 s each on 8 vCPUs (AMD EPYC, Intel Xeon).", "HSE06 band edges of the host in our DFT code (40 atoms): 62 s on 16 vCPUs (AMD EPYC).", "HSE06 relaxation of the host's own cell in our DFT code (40 atoms): 125 s on 8 vCPUs (AMD EPYC).", "HSE06 band edges of the host in our DFT code (40 atoms): 200 s on 8 vCPUs (Intel Xeon).", "DD-RSH-CAM single point, with a search for lower states, in our DFT code, 2 runs (80 atoms): 236 to 574 s each on 8 vCPUs (AMD EPYC).", "DD-RSH-CAM relaxation, with a search for lower states, in our DFT code, 6 runs (80 atoms): 232 to 8,584 s each on 8 vCPUs (AMD EPYC, Intel Xeon).", "DD-RSH-CAM band edges of the host in our DFT code (40 atoms): 78 s on 16 vCPUs (AMD EPYC).", "DD-RSH-CAM relaxation of the host's own cell in our DFT code (40 atoms): 244 s on 8 vCPUs (AMD EPYC).", "DD-RSH-CAM band edges of the host in our DFT code (40 atoms): 572 s on 8 vCPUs (Intel Xeon).", "HSE06 single point of a reference in our DFT code, 2 runs (1 to 2 atoms): 20 to 31 s each on 8 vCPUs (AMD EPYC).", "r²SCAN single point, with a search for lower states, in our DFT code, 5 runs (80 atoms): 59 to 465 s each on 8 vCPUs (AMD EPYC, Intel Xeon).", "r²SCAN single point of a reference in our DFT code, 2 runs (1 to 2 atoms): 4 to 5 s each on 8 vCPUs (AMD EPYC).", "G₀W₀ of the host in our DFT code (40 atoms): 27 s on 16 vCPUs (Intel Xeon).", "G₀W₀ of a doped supercell in our DFT code (80 atoms): 98 s on 16 vCPUs (AMD EPYC)."]}